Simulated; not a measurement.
{"series": "the step Si–H–Si → Si–Si + H on a nearby anion, in a cell of charge +1, at the O vacancy of amorphous SiO₂ in a stack of nitrided SiO₂ on the polar faces of 4H-SiC, by its depth at interface 1, the Si face, (0001), of 4H-SiC under nitrided SiO₂", "what_changes": "its depth, and with it the local bonds and strain, which differ from site to site", "about": "These values are gathered from the members' own records, and the series may have further members that aren't given here. A pair of members is compared in the methods that have both. The methods disagree on it if two put it in opposite orders, each by more than any stated margin, and it's otherwise too close to tell if one is within that margin. Signs are counted likewise. A percentage is null where the mean size is within the margin. Agreement between methods doesn't show that they're right.", "quantities": [{"quantity": "the barrier from the start, in eV", "methods_and_checks": ["Plane-wave PAW DFT, with waves that fade out about a cutoff of 510 eV and end at 561, the one k-point (¼, ¼, ¼) and 0.01 eV of Gaussian smearing. A learned potential proposed each route, and r²SCAN and HSE06 each relaxed its ends and its elastic band, unless a member's note says otherwise. The other hybrids are single points on HSE06's path, and the other functionals on r²SCAN's. Each member has its own lowest route, so the partner atoms can differ, as well as what the series changes. A route has a start and an end. Each is this route's own local minimum, with the reactants or the products side by side, and their lowest form can lie well under it. Against 10 measured activation energies of H₂'s reaction with dangling bonds and of the H's loss, with zero-point terms, HSE06 was 0.35 eV off on average (16% of their size). That missed our marks, but beat predicting no change between like cases. The others' mean misses were: HISS 0.36 eV (17%), r²SCAN 0.39 eV (18%). At the Si and Ge of a channel, its barriers counted from H₂ in the gas were on average 0.33 eV too low (21%), and its energies to free an H atom 0.48 eV too high (18%). Some of the measured barriers count from H₂ dissolved in the oxide, which could move that first error by 0.1 eV (6%) either way. Those are all in Si, SiGe, SiC or SiO₂, and no other material's, passivant's or step's energy was checked."], "members": [{"member": "at a depth of 0.4 Å (O268, which was bonded to three O and one N)", "HSE06": 1.79, "HISS": 2.05, "r²SCAN": 1.8}, {"member": "at a depth of 2.1 Å (O282, which was bonded to three O and one N)", "HSE06": 2.63, "HISS": 2.89, "r²SCAN": 2.62}, {"member": "at a depth of 2.3 Å (O278, which was bonded to two N and two O)", "note": "In HSE06 and r²SCAN the top still has the start's bonds unstretched. They change between other images, where a top of their own wasn't climbed, and could be higher. In r²SCAN another route's end, with the products placed otherwise, lies 0.57 eV under this one's, so the barrier from there is that much higher.", "HSE06": 2.81, "HISS": 3.06, "r²SCAN": 2.82}, {"member": "at a depth of 5.6 Å (O260, which was bonded to four O)", "HSE06": 2.54, "HISS": 2.78, "r²SCAN": 2.56}], "agreement": {"margin": 0.05, "all methods": {"on_each_member's_sign": {"agree": 4, "disagree": 0}, "on_each_pair's_order": {"agree": 6, "disagree": 0}}, "HISS against HSE06": {"on_each_member's_sign": {"agree": 4, "disagree": 0}, "on_each_pair's_order": {"agree": 6, "disagree": 0}, "mean_difference": 0.252, "mean_absolute_difference_as_percent_of_the_mean_size": 10.3, "mean_absolute_difference_in_changes_between_members_as_percent_of_their_mean_size": 2.2}, "r²SCAN against HSE06": {"on_each_member's_sign": {"agree": 4, "disagree": 0}, "on_each_pair's_order": {"agree": 6, "disagree": 0}, "mean_difference": 0.0075, "mean_absolute_difference_as_percent_of_the_mean_size": 0.5, "mean_absolute_difference_in_changes_between_members_as_percent_of_their_mean_size": 2.9}}}, {"quantity": "the reverse barrier, in eV", "methods_and_checks": ["Plane-wave PAW DFT, with waves that fade out about a cutoff of 510 eV and end at 561, the one k-point (¼, ¼, ¼) and 0.01 eV of Gaussian smearing. A learned potential proposed each route, and r²SCAN and HSE06 each relaxed its ends and its elastic band, unless a member's note says otherwise. The other hybrids are single points on HSE06's path, and the other functionals on r²SCAN's. Each member has its own lowest route, so the partner atoms can differ, as well as what the series changes. A route has a start and an end. Each is this route's own local minimum, with the reactants or the products side by side, and their lowest form can lie well under it. Against 10 measured activation energies of H₂'s reaction with dangling bonds and of the H's loss, with zero-point terms, HSE06 was 0.35 eV off on average (16% of their size). That missed our marks, but beat predicting no change between like cases. The others' mean misses were: HISS 0.36 eV (17%), r²SCAN 0.39 eV (18%). At the Si and Ge of a channel, its barriers counted from H₂ in the gas were on average 0.33 eV too low (21%), and its energies to free an H atom 0.48 eV too high (18%). Some of the measured barriers count from H₂ dissolved in the oxide, which could move that first error by 0.1 eV (6%) either way. Those are all in Si, SiGe, SiC or SiO₂, and no other material's, passivant's or step's energy was checked."], "members": [{"member": "at a depth of 0.4 Å (O268, which was bonded to three O and one N)", "HSE06": 1.28, "HISS": 1.42, "r²SCAN": 1.17}, {"member": "at a depth of 2.1 Å (O282, which was bonded to three O and one N)", "HSE06": 1.26, "HISS": 1.38, "r²SCAN": 1.11}, {"member": "at a depth of 2.3 Å (O278, which was bonded to two N and two O)", "note": "In HSE06 and r²SCAN the top still has the start's bonds unstretched. They change between other images, where a top of their own wasn't climbed, and could be higher. In r²SCAN another route's end, with the products placed otherwise, lies 0.57 eV under this one's, so the barrier from there is that much higher.", "HSE06": 1.43, "HISS": 1.54, "r²SCAN": 1.27}, {"member": "at a depth of 5.6 Å (O260, which was bonded to four O)", "HSE06": 2.06, "HISS": 2.16, "r²SCAN": 1.97}], "agreement": {"margin": 0.05, "all methods": {"on_each_member's_sign": {"agree": 4, "disagree": 0}, "on_each_pair's_order": {"agree": 5, "disagree": 0, "too_close_to_tell": 1}}, "HISS against HSE06": {"on_each_member's_sign": {"agree": 4, "disagree": 0}, "on_each_pair's_order": {"agree": 5, "disagree": 0, "too_close_to_tell": 1}, "mean_difference": 0.117, "mean_absolute_difference_as_percent_of_the_mean_size": 7.8, "mean_absolute_difference_in_changes_between_members_as_percent_of_their_mean_size": 5.1}, "r²SCAN against HSE06": {"on_each_member's_sign": {"agree": 4, "disagree": 0}, "on_each_pair's_order": {"agree": 5, "disagree": 0, "too_close_to_tell": 1}, "mean_difference": -0.128, "mean_absolute_difference_as_percent_of_the_mean_size": 8.5, "mean_absolute_difference_in_changes_between_members_as_percent_of_their_mean_size": 9.8}}}, {"quantity": "the reaction energy, in eV", "methods_and_checks": ["Plane-wave PAW DFT, with waves that fade out about a cutoff of 510 eV and end at 561, the one k-point (¼, ¼, ¼) and 0.01 eV of Gaussian smearing. A learned potential proposed each route, and r²SCAN and HSE06 each relaxed its ends and its elastic band, unless a member's note says otherwise. The other hybrids are single points on HSE06's path, and the other functionals on r²SCAN's. Each member has its own lowest route, so the partner atoms can differ, as well as what the series changes. A route has a start and an end. Each is this route's own local minimum, with the reactants or the products side by side, and their lowest form can lie well under it. Against 10 measured activation energies of H₂'s reaction with dangling bonds and of the H's loss, with zero-point terms, HSE06 was 0.35 eV off on average (16% of their size). That missed our marks, but beat predicting no change between like cases. The others' mean misses were: HISS 0.36 eV (17%), r²SCAN 0.39 eV (18%). At the Si and Ge of a channel, its barriers counted from H₂ in the gas were on average 0.33 eV too low (21%), and its energies to free an H atom 0.48 eV too high (18%). Some of the measured barriers count from H₂ dissolved in the oxide, which could move that first error by 0.1 eV (6%) either way. Those are all in Si, SiGe, SiC or SiO₂, and no other material's, passivant's or step's energy was checked."], "members": [{"member": "at a depth of 0.4 Å (O268, which was bonded to three O and one N)", "HSE06": 0.51, "HISS": 0.63, "r²SCAN": 0.63}, {"member": "at a depth of 2.1 Å (O282, which was bonded to three O and one N)", "HSE06": 1.37, "HISS": 1.51, "r²SCAN": 1.51}, {"member": "at a depth of 2.3 Å (O278, which was bonded to two N and two O)", "note": "In HSE06 and r²SCAN the top still has the start's bonds unstretched. They change between other images, where a top of their own wasn't climbed, and could be higher. In r²SCAN another route's end, with the products placed otherwise, lies 0.57 eV under this one's, so the barrier from there is that much higher.", "HSE06": 1.38, "HISS": 1.52, "r²SCAN": 1.55}, {"member": "at a depth of 5.6 Å (O260, which was bonded to four O)", "HSE06": 0.47, "HISS": 0.62, "r²SCAN": 0.59}], "agreement": {"margin": 0.05, "all methods": {"on_each_member's_sign": {"agree": 4, "disagree": 0}, "on_each_pair's_order": {"agree": 4, "disagree": 0, "too_close_to_tell": 2}}, "HISS against HSE06": {"on_each_member's_sign": {"agree": 4, "disagree": 0}, "on_each_pair's_order": {"agree": 4, "disagree": 0, "too_close_to_tell": 2}, "mean_difference": 0.138, "mean_absolute_difference_as_percent_of_the_mean_size": 14.7, "mean_absolute_difference_in_changes_between_members_as_percent_of_their_mean_size": 2.5}, "r²SCAN against HSE06": {"on_each_member's_sign": {"agree": 4, "disagree": 0}, "on_each_pair's_order": {"agree": 4, "disagree": 0, "too_close_to_tell": 2}, "mean_difference": 0.138, "mean_absolute_difference_as_percent_of_the_mean_size": 14.7, "mean_absolute_difference_in_changes_between_members_as_percent_of_their_mean_size": 4.7}}}]}